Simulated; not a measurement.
{"formula": "HfBi", "space_group": "P2_13", "property": "Bader charges", "method": {"name": "r²SCAN, with Bader's analysis of the density", "program": "our DFT code", "known_error": "In our tests on over 100 crystals, our DFT code's and VASP's mean charges of an element differed by 0.01 e in the median, and by about 0.3 e at most, in perchlorates, where our DFT code's match a calculation with all the electrons."}, "notes": ["A Bader charge is not an oxidation state: in a salt it's usually smaller, and in an alloy it also counts how the atoms share the space.", "Our own script averages the atoms' charges, and gives any maximum of the density on a bond between two like atoms of a non-metal or metalloid to those atoms.", "Electrons between the atoms, as in an electride, count as an atom's unless the density has a maximum there.", "The values leave out spin–orbit coupling."], "structure": {"cell": {"a": 5.758}, "sites": [["Hf", "4a", 0.1067, 0.1067, 0.1067], ["Bi", "4a", 0.4061, 0.4061, 0.4061]], "relaxed_in": "r²SCAN", "starting_structure": "a guess, made by putting other elements into another crystal's structure, and relaxing or resizing it with learned potentials"}, "values": {"mean_charges_e": {"Hf": 1.13, "Bi": -1.13}, "mean_basin_volumes_Å3": {"Hf": 18.0, "Bi": 29.8}}, "ground_state": {"method": "r²SCAN", "program": "our DFT code", "energy_above_hull_meV_per_atom": 23, "magnetic_order": "none"}, "notes_on_the_results": {"notes": ["The remaining notes are on the crystal's structure and ground state.", "The crystal lies 23 meV per atom above another structure of this formula, one from the Materials Project in space group Cmcm."]}, "run_times": {"this_property": ["Our DFT code, r²SCAN single point with Bader charges (8 atoms, 432 k-points): 26 s on 4 vCPUs (AMD EPYC)."]}}